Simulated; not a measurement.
{"formula": "Y5Si4", "space_group": "P2_1/c", "property": "magnetic moments under pressure", "method": {"name": "r²SCAN, from cells of slightly less and more volume with the shape and atoms relaxed, at 0 K", "program": "dft", "known_error": "In our tests of r²SCAN on three strongly magnetic metals, the net moment's fall with pressure was within 12% of the measured one in two of them, but three times too small in YFe₂, and in 29 crystals whose d ln m/d ln V was 1 or more, another meta-GGA found no magnetic order in half, and typically differed by a factor of two in the rest."}, "notes": ["The remaining notes are on the crystal's structure and ground state.", "A crystal with this formula and space group has been made, but this one began from another, predicted structure, and needn't have the same arrangement of atoms."], "caution": "The crystal's structure or ground state is in some doubt; see the notes after the results.", "structure": {"cell": {"a": 7.628, "b": 7.688, "c": 7.472, "beta": 105.73}, "sites": [["Y", "2a", 0, 0, 0], ["Y", "4e", 0.2583, 0.181, 0.7451], ["Y", "4e", 0.2974, 0.6819, 0.9083], ["Si", "4e", 0.0094, 0.6199, 0.1225], ["Si", "4e", 0.4169, 0.026, 0.1166]], "relaxed_in": "r²SCAN", "starting_structure": "a calculated one from the Open Quantum Materials Database"}, "values": {"log_moment_slope_with_log_volume": 1.11, "hydrostatic_bulk_modulus_GPa": 73.4}, "ground_state": {"method": "r²SCAN", "program": "dft", "energy_above_hull_meV_per_atom": 18, "magnetic_order": "ferromagnetic", "kind_of_order_is_decided_in_this_method": false}, "notes_on_the_results": {"notes": ["With 2% less and more volume (steps of 0.02 in ln V), and the shape and atoms relaxed, in the same magnetic order, the pressure changes by +1.53 and −1.40 GPa, which is a bulk modulus of 73.4 GPa. Each 1% of volume changes a by 0.21%, b by 0.24% and c by 0.47%, and the angles too.", "The integral of the spin density's size, which is 0.16 μB per atom, changes by −2.47% when squeezed and by +1.96% when stretched, so d ln m/d ln V is 1.11. The net moment changes by −0.025 and +0.020 μB per formula unit.", "The remaining notes are on the crystal's structure and ground state.", "Another structure of this formula, one from the Materials Project in space group P2_1/c too but with its atoms arranged differently, lies 6 meV per atom below the crystal.", "The magnetic order is undecided, since a rougher run with opposed spins, which are slight within the atomic spheres, ended near or below parallel spins and wasn't followed up. DFT often gives a metal weak moments that the real one lacks, so this one's may not be real."]}, "run_times": {"this_property": ["r²SCAN relaxation in a fixed cell, 9 runs (18 atoms, 240 k-points, spin-polarised): from 73 s (3 steps) to 1.9 min (4 steps) on 16 vCPUs (AMD EPYC), summing to 13 min."]}}